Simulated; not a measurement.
{"material": "3 layers of GaSe, stacked as AbbA BccB CbbC", "series": ["3 layers of GaSe: the stacking changes"], "method": "Plane-wave PAW DFT in VASP, with static nuclei and a dipole correction, for a free-standing stack. It's relaxed in r²SCAN+rVV10 at 480 eV and 12×12 k-points, and again in each of rev-vdW-DF2, optB86b-vdW and LDA, on that method's own lattice. The lattice is the lone layer's. HSE06-D3(BJ) gives single points on the r²SCAN+rVV10 structures, at 350 eV and 6×6 k-points. Levels are generalised Kohn–Sham ones, on the mesh and the lines of symmetry, or for HSE06 on its mesh and at the main method's edges and valleys. Spin–orbit coupling is left out unless it's named, and starts with spin were tried in r²SCAN+rVV10. Each layer's type of structure is assumed, and it may never have been made in that form. The stacking is chosen, and keeps its threefold symmetry. It needn't be the lowest. The FFT grids are set by hand, so that compared runs share them, and VASP warns wherever one is under its accurate size.", "definitions": "A stacking's letters are its planes' sites from the bottom, with capitals for the anions and a space between layers. Two layers are parallel if the sites run the same way from the first plane of each to its second. The binding energy is against the layers alone on the same lattice, per area of one interface, and a spacing is between the facing planes of atoms. The potential's step is the electrostatic potential in the vacuum above less that below, and so is positive where the dipole points up. An electron's vacuum level is that much higher below than above. The polarisation is the dipole per area, which is ε₀ times the step. The moved electrons are those that cross the middle of a gap as the layers are put together.", "known_errors": ["Against measurements, r²SCAN+rVV10's mean absolute error, as a share of their mean, is 16% for the steps of BN's and four dichalcogenides' parallel stacks of 2 to 6 layers (chiefly Wang et al., arXiv:2108.07659, and Cao et al., arXiv:2407.20303; 14 values, mostly too low; 18% in changes between like cases, with 13 of 16 the right way; mark met); 0.3% for hexagonal layers' lattice constants, against their bulk crystals' (11 values, mostly too high; 2.2% in changes between like cases, with 53 of 53 the right way; mark met); 1.6% for the distances between layers' middles, against their bulk crystals' (13 values, mostly too high; 3.4% in changes between like cases, with 67 of 67 the right way; mark met). The marks are our own, and were set beforehand.", "r²SCAN+rVV10's steps are 10% off measured ones in bilayers and 20% in thicker stacks, for BN and dichalcogenides. It puts MoS₂'s above those of WS₂, MoSe₂ and WSe₂, where the one study of all four puts it lowest.", "The LDA has no long-range dispersion. Its binding energies in an early sample of bilayers differ from r²SCAN+rVV10's by 34% (144 cases, mostly below, and 50% at worst).", "Band edges and gaps weren't checked against measurements. These methods' gaps, HSE06's included, are usually under a free layer's quasiparticle gap."], "layers": [{"layer": "GaSe", "structure": "of GaSe's type", "r²SCAN+rVV10": {"own_lattice_constant_A": 3.751, "strain_percent": 0.0, "size_of_its_own_step_V": 0.0}}], "each_layer_against_the_one_below": ["parallel", "antiparallel"], "lattice_constant_A": {"r²SCAN+rVV10": 3.751, "rev-vdW-DF2": 3.783, "optB86b-vdW": 3.773, "LDA": 3.706}, "binding_energy_meV_per_A2": {"r²SCAN+rVV10": 14.97, "LDA": 8.86}, "spacings_from_the_bottom_A": {"r²SCAN+rVV10": [3.296, 3.328], "rev-vdW-DF2": [3.21, 3.251], "optB86b-vdW": [3.21, 3.248], "LDA": [3.096, 3.144]}, "potential's_step_mV": {"r²SCAN+rVV10": -18.6, "rev-vdW-DF2": -24.7, "optB86b-vdW": -24.2, "LDA": -31.1, "HSE06-D3(BJ)": -16.5}, "methods_agree_on_its_sign": "yes", "polarisation_pC_per_m": {"r²SCAN+rVV10": -0.165, "rev-vdW-DF2": -0.219, "optB86b-vdW": -0.214, "LDA": -0.275, "HSE06-D3(BJ)": -0.146}, "rise_of_the_mean_potential_at_the_atoms_from_each_layer_to_the_next_mV": {"r²SCAN+rVV10": [-11.7, -7.2], "rev-vdW-DF2": [-14.8, -10.4], "rev-vdW-DF2 with spin–orbit coupling": [-14.8, -10.4], "optB86b-vdW": [-14.8, -9.7], "LDA": [-23.4, -8.3], "HSE06": [-8.2, -8.4]}, "electrons_moved_up_across_each_gap_1e12_per_cm2": {"r²SCAN+rVV10": [0.62, 0.04]}, "gap_eV": {"r²SCAN+rVV10": 1.831, "rev-vdW-DF2": 1.154, "rev-vdW-DF2 with spin–orbit coupling": 1.137, "optB86b-vdW": 1.241, "LDA": 1.337, "HSE06": 2.246}, "valence_and_conduction_edges_against_the_vacuum_above_eV": {"r²SCAN+rVV10": [-5.584, -3.753], "rev-vdW-DF2": [-5.527, -4.373], "rev-vdW-DF2 with spin–orbit coupling": [-5.505, -4.368], "optB86b-vdW": [-5.496, -4.255], "LDA": [-5.445, -4.108], "HSE06": [-5.822, -3.576]}, "their_places": {"r²SCAN+rVV10": ["0.11 of the way from Γ to K, with 25%, 50% and 24% on the layers from the bottom", "Γ, with 31%, 41% and 28% on the layers from the bottom"], "rev-vdW-DF2 with spin–orbit coupling": ["0.11 of the way from Γ to K, with 26%, 48% and 26% on the layers from the bottom", "Γ, with 32%, 38% and 30% on the layers from the bottom"], "HSE06": ["0.12 of the way from Γ to M, with 25%, 51% and 24% on the layers from the bottom", "Γ, with 31%, 41% and 28% on the layers from the bottom"]}, "r²SCAN+rVV10_structure": {"cell_A": [[3.2484, -1.8754, 0.0], [3.2484, 1.8754, 0.0], [0.0, 0.0, 35.0]], "fractional_positions": {"Se": "0.0000 0.0000 0.2016; 0.0000 0.0000 0.3376; 0.3333 0.3333 0.4317; 0.3333 0.3333 0.5677; 0.6667 0.6667 0.6627; 0.6667 0.6667 0.7987", "Ga": "0.3333 0.3333 0.2348; 0.3333 0.3333 0.3043; 0.6667 0.6667 0.4649; 0.6667 0.6667 0.5344; 0.3333 0.3333 0.6960; 0.3333 0.3333 0.7655"}}, "run_times": ["r²SCAN+rVV10 relaxation in VASP, 3 runs (4 atoms): 202 to 407 s each on 8 vCPUs (AMD EPYC).", "r²SCAN+rVV10 relaxation in VASP (12 atoms): 2,007 s on 16 vCPUs (AMD EPYC).", "r²SCAN+rVV10 single point and bands in VASP (12 atoms): 918 s on 32 vCPUs (AMD EPYC).", "rev-vdW-DF2 relaxation in VASP, 2 runs (4 atoms): 92 to 240 s each on 8 vCPUs (AMD EPYC, Intel Xeon).", "rev-vdW-DF2 relaxation in VASP (12 atoms): 700 s on 16 vCPUs (AMD EPYC).", "rev-vdW-DF2 single point and bands in VASP (12 atoms): 334 s on 16 vCPUs (AMD EPYC).", "rev-vdW-DF2 single point and bands with spin–orbit coupling in VASP (12 atoms): 1,344 s on 32 vCPUs (Intel Xeon).", "optB86b-vdW relaxation in VASP, 2 runs (4 atoms): 97 to 213 s each on 8 vCPUs (AMD EPYC).", "optB86b-vdW relaxation in VASP (12 atoms): 747 s on 16 vCPUs (AMD EPYC).", "optB86b-vdW single point and bands in VASP (12 atoms): 346 s on 16 vCPUs (AMD EPYC).", "LDA relaxation in VASP, 2 runs (4 atoms): 68 to 106 s each on 8 vCPUs (AMD EPYC).", "LDA relaxation in VASP (12 atoms): 449 s on 16 vCPUs (Intel Xeon).", "LDA single point and bands in VASP (12 atoms): 350 s on 16 vCPUs (AMD EPYC).", "r²SCAN+rVV10 single points with spin in VASP (12 atoms): 2,064 s on 16 vCPUs (Intel Xeon).", "r²SCAN+rVV10 single points of the layers, together and alone, in VASP (12 atoms): 1,110 s on 16 vCPUs (Intel Xeon).", "HSE06-D3(BJ) single point in VASP (12 atoms): 1,221 s on 32 vCPUs (AMD EPYC)."]}